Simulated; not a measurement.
{"material": "amorphous Sc₀.₈Y₀.₂O₁.₅ on monolayer MoS₂", "family": "amorphous insulators on monolayer channels", "design": {"channel": "MoS2", "host": "Sc", "guest": "Y", "share": 0.2, "nitrogen": 0}, "what": "one periodic stack of partly crystallised Sc₀.₈Y₀.₂O₁.₅ and monolayer MoS₂, with two interfaces", "formula": "Mo12Sc37Y9H8O73S24", "method": "A stack is periodic, with one perfect trigonal prismatic sheet of 12 formula units between the two faces of a film of the insulator. The film was melted and quenched alone by the learned potential PET-MAD, with every mass set to 25 u, and four hydrogens on each face, which extra anions balance (two H₂O in an oxide). Restraints kept it within 21 Å, the anions apart, and each hydrogen on an anion near its face. That potential, with D3's dispersion, laid the sheet on the film and set the stack's height. Then r²SCAN+rVV10 relaxed its atoms for up to about eight steps at Γ, and r²SCAN at one other k-point lined up the sheet and the film's middle by the potentials at their atoms. The insulator's edges are medians over 6 cells of the glass alone, which PET-MAD quenched and r²SCAN relaxed. They are from PBE0 with 1/ε∞ of exact exchange, in one snapshot of PET-MAD's zero-point and 300 K vibrations. The sheet is cut from the 2H crystal, as r²SCAN+rVV10 relaxes that. Its edges are the free sheet's in HSE06, each moved as spin–orbit coupling moves r²SCAN's. The code is our DFT code, but for the crystal, the spin–orbit shifts and the glass's ε∞, which are VASP's.", "check_against_measurements": {"summary": "This method failed its check, against 20 barriers for holes by photoemission on MoS₂ and WS₂ of one or more layers. A change of insulator was 1.31 eV off (root mean square), where 0.5 was allowed and predicting no change gives 1.28. The values were 1.0 eV off, and the worst, one each of TiO₂ and ZnO, 2.5 eV. Three changes of channel on silica were 0.95 eV off, against 0.57. Six conduction edges by internal photoemission were from 0.4 eV too low to 1.4 eV too high. These figures are from before hydrogen was tethered to the anions in the melt. The channel's gap, which the barrier for electrons subtracts, is unchecked, as are the density, the permittivity and the bonds.", "properties": {}}, "caveats": ["The barriers rest on the dipoles of the film's faces, which the potential and the assumed amount of hydrogen set, and the standard errors leave that out. The potential feels no long-range field, and nothing keeps a film unpolarised. So a stack's barriers are for the film's middle, between faces whose own can differ by 2 eV. An insulator that is grown on a sheet may meet it quite differently, and its screening of the sheet's gap isn't included.", "A stack has a gap if r²SCAN gives it over 0.3 eV at its one k-point. The others are averaged in, and the mean is unsound if they are the majority.", "By our own rule, a cell is partly crystallised if its cations' strongest Bragg peak is over half a perfect crystal's. Glassy ones have 0.15 to 0.4 of it, and some lie between.", "The hybrid's gaps of these glasses can miss those of real films by about 2 eV either way. Silica's is 9.9 eV against a measured 8.9 (Afanas'ev and Stesmans, 2000).", "The quick quench leaves defects in some films, such as molecules of water, or silicon with under four anions."], "this_stack": {"electron_barrier_ev": 3.08, "hole_barrier_ev": 0.786, "r2scan_gap_at_one_k_point_ev": 1.664}, "mean_of_all_stacks": {"electron_barrier_ev": 3.212, "hole_barrier_ev": 0.654, "percent_with_a_gap": 100.0}, "partly_crystallised": true, "strongest_bragg_peak_of_the_cations": 0.61, "closest_pair_across_without_hydrogen": {"atoms": "S–O", "angstrom": 2.9}, "hydrogens_on_no_anion": 0, "oxygens_with_two_or_more_hydrogens": 0, "quench_ps": 14.4, "structure_from_learned_potential": {"lattice_angstrom": [[11.0, 0.0, 0.0], [-5.5, 9.526, 0.0], [0.0, 0.0, 23.822]], "sites_fractional": [["Mo", 0.124, 0.6308, 0.0663], ["S", 0.7936, 0.2991, 0.0002], ["S", 0.7932, 0.3006, 0.1311], ["Mo", 0.2943, 0.9684, 0.0661], ["S", 0.9601, 0.6335, 0.0004], ["S", 0.9569, 0.6314, 0.1309], ["Mo", 0.128, 0.1326, 0.0666], ["S", 0.7942, 0.8008, 0.0008], ["S", 0.7928, 0.7985, 0.1314], ["Mo", 0.294, 0.4666, 0.0654], ["S", 0.9601, 0.1322, 0.0016], ["S", 0.9599, 0.1334, 0.1314], ["Mo", 0.4618, 0.7995, 0.0659], ["S", 0.1257, 0.4653, 0.0006], ["S", 0.1248, 0.4641, 0.1308], ["Mo", 0.4617, 0.2999, 0.0651], ["S", 0.1268, 0.9665, 0.001], ["S", 0.1269, 0.9647, 0.1314], ["Mo", 0.6274, 0.6328, 0.0653], ["S", 0.2934, 0.2991, 0.0004], ["S", 0.2967, 0.302, 0.1303], ["Mo", 0.7926, 0.9653, 0.0666], ["S", 0.4604, 0.6333, 0.9998], ["S", 0.4613, 0.6326, 0.1308], ["Mo", 0.6269, 0.133, 0.0659], ["S", 0.2913, 0.7986, 0.003], ["S", 0.295, 0.8008, 0.13], ["Mo", 0.7929, 0.4658, 0.0652], ["S", 0.461, 0.1324, 0.0002], ["S", 0.461, 0.1348, 0.131], ["Mo", 0.9598, 0.7993, 0.0661], ["S", 0.6275, 0.4668, 0.9998], ["S", 0.6273, 0.4665, 0.1305], ["Mo", 0.9587, 0.2992, 0.0659], ["S", 0.628, 0.9665, 0.0009], ["S", 0.6261, 0.9664, 0.1314], ["Sc", 0.0347, 0.5298, 0.7706], ["Sc", 0.4573, 0.4322, 0.736], ["Y", 0.0015, 0.4564, 0.6187], ["O", 0.1676, 0.1366, 0.2393], ["Sc", 0.7684, 0.0233, 0.511], ["O", 0.0751, 0.1054, 0.7771], ["O", 0.4201, 0.8438, 0.888], ["Sc", 0.7211, 0.4688, 0.3665], ["Sc", 0.2838, 0.1352, 0.6418], ["O", 0.9966, 0.5855, 0.6871], ["O", 0.0894, 0.8109, 0.3427], ["Y", 0.6649, 0.9487, 0.3577], ["O", 0.5521, 0.2098, 0.5205], ["O", 0.857, 0.4253, 0.4282], ["O", 0.4852, 0.5362, 0.6474], ["O", 0.1491, 0.6232, 0.8437], ["O", 0.797, 0.8255, 0.5092], ["Sc", 0.3308, 0.4753, 0.5863], ["Sc", 0.0607, 0.5251, 0.2704], ["O", 0.7793, 0.2167, 0.4953], ["Sc", 0.5709, 0.1031, 0.4545], ["O", 0.0427, 0.3411, 0.4003], ["O", 0.6035, 0.9326, 0.4544], ["O", 0.0396, 0.8021, 0.7433], ["O", 0.9582, 0.9144, 0.2784], ["Sc", 0.3281, 0.6271, 0.6928], ["O", 0.2595, 0.253, 0.5687], ["O", 0.5581, 0.3096, 0.3234], ["O", 0.8142, 0.9344, 0.6837], ["O", 0.1322, 0.7896, 0.4509], ["Y", 0.7034, 0.2898, 0.7597], ["Sc", 0.1514, 0.799, 0.6766], ["Y", 0.9562, 0.1098, 0.2621], ["Sc", 0.8749, 0.2916, 0.3523], ["Sc", 0.6306, 0.4708, 0.624], ["O", 0.2588, 0.3001, 0.4268], ["Sc", 0.3361, 0.7803, 0.2928], ["O", 0.8474, 0.5023, 0.7914], ["O", 0.6481, 0.1321, 0.6834], ["O", 0.9019, 0.4868, 0.3253], ["O", 0.9915, 0.3233, 0.2791], ["Sc", 0.1467, 0.7147, 0.5288], ["O", 0.7162, 0.6105, 0.3148], ["O", 0.0842, 0.9653, 0.6554], ["Sc", 0.4798, 0.1045, 0.3257], ["Y", 0.609, 0.6538, 0.4719], ["O", 0.3555, 0.9898, 0.6469], ["O", 0.3959, 0.9057, 0.3783], ["O", 0.2781, 0.7646, 0.7293], ["O", 0.0537, 0.9773, 0.4215], ["Sc", 0.3912, 0.3015, 0.3626], ["O", 0.7723, 0.6711, 0.6505], ["Sc", 0.5745, 0.1655, 0.6053], ["O", 0.7261, 0.0448, 0.2676], ["Sc", 0.4732, 0.0266, 0.8425], ["Sc", 0.4414, 0.8167, 0.5813], ["Y", 0.4183, 0.2914, 0.4933], ["Sc", 0.8795, 0.7878, 0.3441], ["O", 0.7523, 0.3671, 0.6016], ["O", 0.4458, 0.1076, 0.7672], ["Sc", 0.7534, 0.3966, 0.5157], ["O", 0.6262, 0.0091, 0.5767], ["O", 0.4764, 0.6293, 0.7496], ["O", 0.4497, 0.6559, 0.5401], ["Y", 0.3696, 0.6965, 0.8154], ["O", 0.4394, 0.6396, 0.4143], ["Sc", 0.3759, 0.7721, 0.4441], ["O", 0.3977, 0.3444, 0.8083], ["O", 0.5148, 0.9117, 0.7891], ["Sc", 0.9596, 0.8139, 0.4722], ["O", 0.2652, 0.612, 0.2348], ["O", 0.8747, 0.0286, 0.5802], ["O", 0.6586, 0.2054, 0.849], ["Sc", 0.5489, 0.6292, 0.3377], ["Sc", 0.96, 0.9273, 0.7377], ["O", 0.2819, 0.0944, 0.3326], ["Sc", 0.6447, 0.7377, 0.6968], ["O", 0.2082, 0.5003, 0.7608], ["O", 0.1852, 0.6076, 0.3407], ["Sc", 0.057, 0.2089, 0.5698], ["O", 0.292, 0.0368, 0.86], ["Y", 0.8985, 0.8509, 0.5999], ["O", 0.9597, 0.2397, 0.6424], ["O", 0.7736, 0.7505, 0.7595], ["O", 0.126, 0.7405, 0.243], ["Sc", 0.9976, 0.3811, 0.4789], ["O", 0.7136, 0.7896, 0.3858], ["O", 0.6388, 0.4363, 0.7142], ["Sc", 0.2834, 0.1529, 0.7906], ["Sc", 0.1581, 0.9457, 0.2718], ["O", 0.8979, 0.0974, 0.3541], ["O", 0.4788, 0.27, 0.6212], ["Sc", 0.2259, 0.9581, 0.3997], ["O", 0.1776, 0.5861, 0.4531], ["O", 0.2072, 0.4513, 0.6515], ["O", 0.6639, 0.1525, 0.3742], ["O", 0.862, 0.6616, 0.4155], ["O", 0.9799, 0.1624, 0.4893], ["O", 0.41, 0.1422, 0.4278], ["O", 0.222, 0.6938, 0.6083], ["O", 0.9214, 0.3227, 0.7519], ["O", 0.5112, 0.8157, 0.6639], ["O", 0.0351, 0.8065, 0.5501], ["O", 0.38, 0.9695, 0.265], ["O", 0.2877, 0.2487, 0.7068], ["Sc", 0.77, 0.0629, 0.6449], ["O", 0.9637, 0.5188, 0.5327], ["Sc", 0.0506, 0.1563, 0.4149], ["O", 0.3599, 0.4489, 0.3277], ["Sc", 0.464, 0.962, 0.7152], ["O", 0.5128, 0.7727, 0.3039], ["Sc", 0.0354, 0.6214, 0.3946], ["Sc", 0.8377, 0.6212, 0.7325], ["O", 0.6167, 0.4866, 0.5323], ["O", 0.3595, 0.8613, 0.5143], ["O", 0.5532, 0.4505, 0.4185], ["O", 0.1229, 0.4044, 0.5482], ["Sc", 0.2484, 0.4835, 0.3882], ["Y", 0.0905, 0.2867, 0.7258], ["H", 0.6586, 0.0007, 0.238], ["H", 0.1622, 0.7485, 0.2053], ["H", 0.2557, 0.2192, 0.2313], ["H", 0.3119, 0.5583, 0.2396], ["H", 0.7266, 0.251, 0.8782], ["H", 0.3654, 0.8155, 0.9221], ["H", 0.2357, 0.0111, 0.8934], ["H", 0.12, 0.6748, 0.8673]]}, "structure_after_r2scan": {"lattice_angstrom": [[11.0, 0.0, 0.0], [-5.5, 9.526, 0.0], [0.0, 0.0, 23.822]], "sites_fractional": [["Mo", 0.0896, 0.657, 0.0614], ["S", 0.7585, 0.3239, 0.9963], ["S", 0.7575, 0.3252, 0.1275], ["Mo", 0.2584, 0.9925, 0.0609], ["S", 0.9239, 0.6565, 0.995], ["S", 0.9234, 0.6582, 0.1267], ["Mo", 0.0921, 0.1579, 0.0616], ["S", 0.7574, 0.8253, 0.9951], ["S", 0.7583, 0.8236, 0.1265], ["Mo", 0.2579, 0.4917, 0.0618], ["S", 0.9252, 0.1585, 0.9965], ["S", 0.9255, 0.1569, 0.1279], ["Mo", 0.4261, 0.8248, 0.0607], ["S", 0.0904, 0.4902, 0.9962], ["S", 0.0902, 0.4918, 0.1275], ["Mo", 0.425, 0.3252, 0.0614], ["S", 0.0919, 0.9925, 0.9951], ["S", 0.0895, 0.9881, 0.1257], ["Mo", 0.5915, 0.6577, 0.0607], ["S", 0.258, 0.3252, 0.996], ["S", 0.2587, 0.3254, 0.1272], ["Mo", 0.7582, 0.9912, 0.0616], ["S", 0.424, 0.6565, 0.9955], ["S", 0.4266, 0.6589, 0.1264], ["Mo", 0.5913, 0.1579, 0.0619], ["S", 0.2562, 0.8241, 0.9964], ["S", 0.2599, 0.8255, 0.1253], ["Mo", 0.7578, 0.4912, 0.0611], ["S", 0.4262, 0.1593, 0.9957], ["S", 0.4241, 0.1581, 0.1272], ["Mo", 0.9242, 0.8237, 0.0601], ["S", 0.5912, 0.4906, 0.9953], ["S", 0.5916, 0.4921, 0.1268], ["Mo", 0.9246, 0.3244, 0.0622], ["S", 0.5929, 0.9928, 0.9958], ["S", 0.591, 0.9904, 0.1271], ["Sc", 0.033, 0.4936, 0.7709], ["Sc", 0.48, 0.4338, 0.7485], ["Y", 0.9979, 0.4383, 0.6181], ["O", 0.1784, 0.121, 0.2348], ["Sc", 0.7857, 0.0122, 0.5135], ["O", 0.0919, 0.0922, 0.7818], ["O", 0.4148, 0.8289, 0.8871], ["Sc", 0.7315, 0.46, 0.368], ["Sc", 0.3042, 0.1413, 0.6491], ["O", 0.0118, 0.5675, 0.6906], ["O", 0.1033, 0.7986, 0.3475], ["Y", 0.6778, 0.9416, 0.358], ["O", 0.5898, 0.2312, 0.5152], ["O", 0.8642, 0.4164, 0.4303], ["O", 0.48, 0.5447, 0.6453], ["O", 0.1481, 0.6057, 0.8415], ["O", 0.8138, 0.8235, 0.5119], ["Sc", 0.3208, 0.4742, 0.5787], ["Sc", 0.0677, 0.5185, 0.2732], ["O", 0.7991, 0.2039, 0.4942], ["Sc", 0.5984, 0.1058, 0.4556], ["O", 0.0549, 0.3324, 0.405], ["O", 0.619, 0.9262, 0.4553], ["O", 0.0308, 0.8168, 0.7085], ["O", 0.9738, 0.9103, 0.286], ["Sc", 0.3311, 0.5932, 0.6904], ["O", 0.2844, 0.2807, 0.562], ["O", 0.5685, 0.3016, 0.3249], ["O", 0.8288, 0.9344, 0.696], ["O", 0.143, 0.7844, 0.4567], ["Y", 0.7061, 0.2776, 0.7597], ["Sc", 0.1727, 0.7721, 0.6726], ["Y", 0.971, 0.103, 0.266], ["Sc", 0.8892, 0.2846, 0.3558], ["Sc", 0.619, 0.4706, 0.6215], ["O", 0.2709, 0.292, 0.4275], ["Sc", 0.3464, 0.7712, 0.2982], ["O", 0.8556, 0.4941, 0.7861], ["O", 0.6482, 0.1311, 0.6815], ["O", 0.9146, 0.4813, 0.329], ["O", 0.9998, 0.3152, 0.2809], ["Sc", 0.1651, 0.708, 0.5311], ["O", 0.7343, 0.6073, 0.3191], ["O", 0.1003, 0.0679, 0.6404], ["Sc", 0.4874, 0.0959, 0.3295], ["Y", 0.63, 0.6553, 0.4703], ["O", 0.3329, 0.9718, 0.6583], ["O", 0.4058, 0.8927, 0.38], ["O", 0.2932, 0.748, 0.729], ["O", 0.0596, 0.9622, 0.423], ["Sc", 0.4023, 0.2949, 0.3643], ["O", 0.7655, 0.6653, 0.6493], ["Sc", 0.6127, 0.1863, 0.5995], ["O", 0.7431, 0.0218, 0.2644], ["Sc", 0.4868, 0.0183, 0.8437], ["Sc", 0.4644, 0.8137, 0.5812], ["Y", 0.4332, 0.2907, 0.4951], ["Sc", 0.8963, 0.7844, 0.3521], ["O", 0.7676, 0.3854, 0.6002], ["O", 0.4592, 0.1026, 0.7702], ["Sc", 0.7726, 0.4237, 0.5115], ["O", 0.6354, 0.0125, 0.575], ["O", 0.485, 0.6249, 0.7515], ["O", 0.4627, 0.6609, 0.5325], ["Y", 0.3695, 0.6892, 0.8112], ["O", 0.4543, 0.6336, 0.4128], ["Sc", 0.3985, 0.7655, 0.4493], ["O", 0.4279, 0.3403, 0.8186], ["O", 0.527, 0.9071, 0.7892], ["Sc", 0.9762, 0.8107, 0.481], ["O", 0.2711, 0.6086, 0.2355], ["O", 0.8669, 0.0061, 0.5868], ["O", 0.6701, 0.1992, 0.851], ["Sc", 0.5612, 0.6217, 0.3379], ["Sc", 0.9465, 0.9086, 0.7527], ["O", 0.2891, 0.0864, 0.3356], ["Sc", 0.6507, 0.7339, 0.6987], ["O", 0.2133, 0.4759, 0.7579], ["O", 0.1933, 0.5955, 0.3429], ["Sc", 0.0642, 0.1902, 0.5815], ["O", 0.2984, 0.0174, 0.8608], ["Y", 0.9302, 0.859, 0.6135], ["O", 0.9411, 0.2256, 0.6424], ["O", 0.7742, 0.7201, 0.7626], ["O", 0.1223, 0.7281, 0.2442], ["Sc", 0.0019, 0.366, 0.4824], ["O", 0.7257, 0.7847, 0.387], ["O", 0.6438, 0.4265, 0.7105], ["Sc", 0.3016, 0.1518, 0.7958], ["Sc", 0.1685, 0.9352, 0.2763], ["O", 0.9102, 0.0936, 0.357], ["O", 0.4858, 0.2594, 0.6121], ["Sc", 0.2385, 0.9501, 0.404], ["O", 0.1949, 0.5831, 0.4558], ["O", 0.2009, 0.4157, 0.6507], ["O", 0.6768, 0.1455, 0.3732], ["O", 0.8694, 0.6542, 0.4256], ["O", 0.9989, 0.1449, 0.4964], ["O", 0.4251, 0.1321, 0.4286], ["O", 0.2494, 0.6753, 0.6108], ["O", 0.9195, 0.2914, 0.7551], ["O", 0.5438, 0.833, 0.6646], ["O", 0.0592, 0.8021, 0.5625], ["O", 0.3845, 0.9578, 0.2689], ["O", 0.3182, 0.2544, 0.7169], ["Sc", 0.7593, 0.0396, 0.6485], ["O", 0.9787, 0.5204, 0.532], ["Sc", 0.0629, 0.1467, 0.42], ["O", 0.3714, 0.4417, 0.3283], ["Sc", 0.4714, 0.957, 0.7158], ["O", 0.5245, 0.7662, 0.3041], ["Sc", 0.0506, 0.616, 0.3992], ["Sc", 0.8448, 0.6054, 0.7228], ["O", 0.6287, 0.4934, 0.5323], ["O", 0.3732, 0.8585, 0.5181], ["O", 0.5656, 0.4447, 0.4191], ["O", 0.1172, 0.3908, 0.5515], ["Sc", 0.2608, 0.4762, 0.3905], ["Y", 0.0912, 0.2564, 0.7211], ["H", 0.6674, 0.9569, 0.241], ["H", 0.1721, 0.7398, 0.2092], ["H", 0.2674, 0.2062, 0.2317], ["H", 0.3197, 0.5567, 0.2398], ["H", 0.7369, 0.2541, 0.8794], ["H", 0.3423, 0.8011, 0.915], ["H", 0.2436, 0.9901, 0.8946], ["H", 0.1132, 0.6532, 0.8646]]}, "definitions": "The barrier for holes is the channel's valence edge less the insulator's, and that for electrons is the insulator's conduction edge less the channel's. By our own rule, the glass's valence edge passes over one filled level for every 20 anions, which in oxides usually puts it 0.2 to 0.7 eV under the highest, and with nitrogen can put it further. Its conduction edge passes over up to as many empty levels that are spread over fewer than ten atoms.", "run_times": ["r²SCAN and HSE06 on the channel in our DFT code, 2 runs (3 to 12 atoms): 8 to 30 s each on 16 vCPUs (AMD EPYC, Intel Xeon).", "melt, quench and vibrations of the glass with PET-MAD, 6 runs (100 atoms): 1,062 to 2,041 s each on 4 vCPUs (AMD EPYC, Intel Xeon).", "r²SCAN relaxation of the glass in our DFT code, 6 runs (100 atoms): 71 to 405 s each on 16 vCPUs (AMD EPYC, Intel Xeon).", "levels of the glass in our DFT code, once with HSE06 and twice with dielectric-dependent PBE0, 6 runs (100 atoms): 217 to 459 s each on 16 vCPUs (AMD EPYC, Intel Xeon).", "melt and quench of the film with PET-MAD, 16 runs (127 atoms): 1,062 to 2,477 s each on 4 vCPUs (AMD EPYC, Intel Xeon).", "relaxation of the sheet on the film with PET-MAD and D3, 16 runs (163 atoms): 277 to 875 s each on 4 vCPUs (AMD EPYC, Intel Xeon).", "r²SCAN+rVV10 relaxation of the stack in our DFT code, 16 runs (163 atoms): 62 to 233 s each on 16 vCPUs (AMD EPYC, Intel Xeon)."]}